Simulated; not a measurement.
{"material": "amorphous Sb₃₂Si₁₃Te₅₅", "nominal_atomic_percent": {"Sb": 32.0, "Si": 13.0, "Te": 55.0}, "how_its_cells_were_made": "A learned potential (a NEP) cooled 6 melts of about 100 atoms (starting temperature 1200 K) at 0.7 K/ps, under 0.3 GPa, and another, PET-MAD, annealed them. VASP, in r²SCAN+rVV10 without spin, then relaxed each glass's atoms and volume at 0 K. The melts were cooled under a load, which was chosen to bring six trial glasses near their measured densities. So fast a quench leaves more disorder than a real glass has, and the composition may really crystallise or unmix.", "cell": "Number 1 of 6. One cell's values scatter about the glass's.", "atoms_in_the_cell": {"Sb": 32, "Si": 13, "Te": 55}, "structure": {"method": "A learned potential's quench, last relaxed in r²SCAN+rVV10 by our DFT code.", "cubic_cell_side_angstrom": 15.152, "positions_angstrom": {"Sb": [[12.47, 5.55, 10.12], [5.64, 2.7, 3.28], [1.8, 1.52, 2.88], [10.55, 8.11, 7.63], [0.71, 6.5, 13.62], [1.82, 11.02, 1.79], [8.56, 6.1, 11.06], [0.02, 0.32, 9.18], [7.32, 1.61, 10.6], [7.21, 0.9, 13.39], [8.57, 7.54, 0.95], [6.79, 11.76, 14.56], [6.12, 6.98, 14.5], [4.64, 14.09, 1.92], [13.67, 5.16, 1.94], [2.86, 10.64, 5.64], [6.99, 3.51, 14.68], [14.84, 13.15, 4.58], [4.14, 2.72, 8.73], [7.43, 0.04, 6.62], [0.4, 3.92, 7.87], [0.03, 12.66, 12.49], [0.02, 2.19, 0.67], [13.25, 9.38, 13.56], [2.93, 0.67, 11.9], [10.46, 7.51, 4.39], [11.54, 2.04, 6.38], [10.84, 7.91, 10.52], [13.13, 5.58, 14.26], [15.09, 7.85, 6.96], [10.58, 12.44, 13.53], [5.53, 6.09, 5.04]], "Si": [[11.76, 5.79, 7.56], [3.83, 10.36, 12.94], [5.9, 8.35, 8.07], [12.23, 12.92, 3.65], [11.29, 13.55, 7.6], [13.21, 1.32, 2.24], [5.18, 9.21, 11.38], [10.61, 3.05, 12.81], [2.43, 5.69, 1.75], [11.73, 12.53, 11.15], [9.51, 9.92, 3.69], [10.56, 13.25, 5.34], [3.66, 7.81, 8.46]], "Te": [[1.62, 2.9, 10.67], [9.87, 4.29, 6.75], [0.96, 0.14, 14.07], [1.73, 1.48, 6.93], [13.67, 5.42, 5.89], [13.52, 10.72, 10.91], [9.37, 0.24, 4.54], [14.35, 0.96, 4.5], [3.85, 7.1, 10.88], [8.84, 11.41, 5.64], [8.05, 2.32, 1.88], [13.82, 13.34, 7.66], [0.81, 13.67, 1.98], [4.97, 0.13, 9.56], [12.4, 7.69, 2.31], [6.2, 8.81, 5.62], [10.47, 9.63, 13.79], [12.99, 14.7, 11.39], [4.14, 1.98, 0.97], [10.13, 11.97, 9.23], [8.49, 5.84, 3.22], [2.0, 13.55, 10.39], [7.37, 13.77, 1.3], [3.16, 5.92, 6.87], [7.34, 8.64, 12.53], [13.21, 2.58, 8.76], [9.51, 4.89, 14.16], [1.87, 4.27, 3.77], [4.27, 9.05, 15.07], [4.34, 7.13, 2.64], [7.42, 9.72, 2.26], [5.03, 0.17, 4.51], [0.39, 10.08, 4.07], [13.86, 11.61, 15.05], [9.93, 3.53, 10.41], [2.66, 4.62, 14.6], [15.0, 6.82, 9.61], [2.06, 9.78, 8.36], [11.68, 14.55, 1.76], [12.86, 9.6, 6.87], [9.97, 0.82, 13.77], [7.46, 6.38, 8.36], [11.61, 3.26, 2.49], [13.11, 2.98, 13.2], [6.65, 2.68, 6.83], [0.75, 7.54, 1.09], [10.14, 0.5, 8.41], [4.35, 12.77, 13.5], [4.36, 11.41, 3.0], [11.24, 11.03, 2.25], [5.67, 3.78, 11.13], [8.08, 12.74, 12.23], [2.53, 13.23, 6.41], [1.49, 10.02, 12.26], [6.13, 10.49, 9.39]]}}, "density": {"method": "The volume that VASP's r²SCAN+rVV10 gave after the learned potential's quench.", "known_error": "It was about 4% under the measured density in 32 chalcogenide glasses and films.", "g_per_cm3": 5.38}, "thermal_conductivity": {"method": "Calculated by the harmonic theory of Allen and Feldman, in r²SCAN+rVV10 without spin, by our plane-wave PAW DFT code. That relaxed the cell's atoms again at its volume, to 0.003 eV/Å, and found its force constants by perturbation theory, at 300 eV and Γ. They were interpolated to 4×4×4 wavevectors, with the long-ranged forces of the Born charges. A mode's diffusivity sums its couplings to the others by the heat flux, and we gave that sum's delta function a Gaussian's standard deviation of 0.29 meV, which is four spacings of the lower half of the modes. The modes have Bose–Einstein statistics, and the structure is frozen at every temperature. Anharmonicity, the long free paths of sound waves, any electrons' heat and a film's interfaces are left out.", "known_error": "It usually reads low, and it failed its check on changes. For about 35 chalcogenide glasses and films at room temperature, it gave a median of about 0.75 of the measured value, and 0.6 to 1.15 for eight in ten. Most bulk selenides read about 0.7, as did Ge₂Sb₂Te₅, the best-measured film, while one laboratory's films and two Te-rich glasses mostly read high. It followed the changes among bulk Ge–Ga–Se glasses, but among like tellurides it did worse than assuming none. Other temperatures are unchecked, and many such glasses soften or crystallise below 600 K.", "at_300_k_w_per_m_k": 0.139, "along_x_y_and_z_at_300_k_w_per_m_k": [0.154, 0.131, 0.133], "by_temperature_w_per_m_k": {"100 K": 0.131, "150 K": 0.136, "200 K": 0.138, "250 K": 0.139, "300 K": 0.139, "400 K": 0.14, "500 K": 0.14, "600 K": 0.14}}, "dielectric_response": {"method": "Perturbation theory in r²SCAN+rVV10 by our DFT code, on one shifted k-point, with the ions' part from the harmonic modes at Γ. One soft mode can dominate that part in a cell.", "known_error": "These weren't checked against measurements, and defect levels in a quenched cell's gap can inflate them. In 99 chalcogenide cells the electronic constant was a median 6% above that of a method in VASP, and the static one 9%. In this cell, the program warned that the k-points may be too few for this response.", "electronic_dielectric_constant": 16.0, "static_dielectric_constant": 38.5, "mean_born_charges_e": {"Sb": 2.55, "Si": 1.62, "Te": -1.87}}, "run_times": ["r²SCAN+rVV10 relaxation, perturbation theory with a field and Allen–Feldman sums in our DFT code (100 atoms): 2,788 s on 16 vCPUs (AMD EPYC)."]}